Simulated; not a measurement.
{"formula": "LiNbO3", "space_group": "R3c", "property": "a dopant's or impurity's charge states, levels and formation energy", "of": {"defect": "B on Nb's site"}, "series": ["Guests on Nb's site in LiNbO3 (R3c)", "B on Nb's site in different crystals"], "results": {"r²SCAN": {"method": {"name": "r²SCAN supercell at one k-point, searched from several starting structures in PBEsol, corrected for its size, and set against HSE06's band edges, with the energies of the states that are stable or nearly so from a larger supercell of 190 atoms", "program": "VASP 6.6.1 for the supercells and the alignment of the band edges, and our DFT code for the host's permittivities, gap in HSE06 and competing phases, with our own scripts for the search, the relaxations and the size correction", "known_error": "As it's run here, against 16 measured levels of s and p elements on a site (12 in Si or Ge), this method was 0.09 eV off on average, or 7% of the gap (34% at worst), where guessing mid-gap is 31% off. That passed our mark. It gave no value for 2 more. The tests of the method as it's run here weren't blind: the calculation, and our rules for which values count, were refined after results on those cases had been seen, though nothing was fitted to them. Formation energies were checked only for 8 interstitial 3d metals in Si, and were 0.43 eV (16%) from measured ones on average, and mostly too low.", "formation_energies": "They are VASP's, all raised by 0.52 eV, which is our DFT code's difference from it on single points at a charge of −2, each with its own elements. That is because VASP's PAW files here are lighter. The codes' difference can change with the guest's valence and bonds, so at another charge most of that shift may not apply."}, "values": {"host_band_gap_in_HSE06_eV": 5.03, "stable_charges": [4, 3, -2], "transition_levels": [{"charges": "+4/+3", "above_valence_band_eV": 0.6, "below_conduction_band_eV": 4.43}, {"charges": "+3/-2", "above_valence_band_eV": 1.91, "below_conduction_band_eV": 3.12}], "formation_energy_with_fermi_level_at_valence_band_top_eV": {"+4": -2.69, "+3": -2.09, "+2": 0.29, "+1": 1.93, "0": 4.43, "-2": 7.44}, "formation_energy_with_fermi_level_in_mid_gap_eV": 2.41, "growth_for_these_energies": {"favours_the_defect": "most", "chemical_potentials_from_elements_at_0_K_eV": {"B": -4.92, "Nb": -7.57}, "in_equilibrium_with": ["O₂ gas at 1000 K and 1 bar", "solid LiBO₂ from the Materials Project"]}, "unpaired_electrons": {"+4": 0, "+3": 1, "-2": 0}, "further_charges_may_be_stable": true}, "bader_charges": {"method": "Bader's partition of r²SCAN's density in our DFT code, on VASP's structures and spins, in units of e. They are usually much smaller than formal charges.", "by_the_cell's_charge": {"+4": {"guest": 2.42, "atom_that_it_replaces": 2.87, "nearest_neighbours": [{"element": "O", "count": 3, "mean_charge": -1.46, "in_the_perfect_crystal": -1.26}]}, "+3": {"guest": 2.43, "atom_that_it_replaces": 2.87, "nearest_neighbours": [{"element": "O", "count": 3, "mean_charge": -1.46, "in_the_perfect_crystal": -1.26}]}, "−2": {"guest": 2.42, "atom_that_it_replaces": 2.87, "nearest_neighbours": [{"element": "O", "count": 3, "mean_charge": -1.55, "in_the_perfect_crystal": -1.26}]}}}, "second_code": {"method": "Our DFT code repeated the stable states in r²SCAN as single points on VASP's structures and spins, with its own PAW files and its own energies of the elements. It then searched each for a lower electronic state, with the spin free and the atoms held. The structures, the band edges, any change in a larger supercell and any hydrogen-like estimate are taken from the first calculation, so those aren't checked.", "levels_above_valence_band": {"(+4/+3)": {"VASP_eV": 0.6, "dft_eV": 0.63, "difference_as_percent_of_the_gap": 0.6}, "(+3/−2)": {"VASP_eV": 1.91, "dft_eV": 1.91, "difference_as_percent_of_the_gap": 0.1}}, "formation_energy_from_the_elements_in_mid_gap": {"dft_eV": 5.06, "difference_as_percent": 11.4}, "search_by_charge": {"+4": "It found no state more than 0.05 eV lower.", "+3": "It found no state more than 0.05 eV lower.", "−2": "It found no state more than 0.05 eV lower."}}, "g0w0": {"method": "Our DFT code ran G₀W₀ from r²SCAN, without spin–orbit coupling, on the host's own cell, with a k-mesh of 3×3×3, and on the defect's closed shells, with the supercell's 80 sites and one k-point. A closed shell's quasiparticle gives the level with the atoms held, and our own code corrects that for the cell's size, taking its charge as a point. VASP's energy of the relaxation that follows is added where an electron leaves, and subtracted where one arrives. A level that takes several electrons at once is the mean of its steps. These levels weren't converged in the cell's size or checked against measurements, and a d or f level can depend strongly on the functional from which G₀W₀ starts.", "host's_gap_eV": 5.3, "levels": {"(+4/+3)": {"r²SCAN's_level_as_percent_of_HSE06's_gap": 12, "doubt": "Our DFT code warned of this quasiparticle, or it mixes several of r²SCAN's orbitals.", "G₀W₀'s_level_above_its_valence_band_eV": 0.23, "as_percent_of_its_gap": 4, "steps": [{"from_charge": 4, "to_charge": 3, "G₀W₀'s_level_with_the_atoms_held_eV": 1.23, "r²SCAN's_relaxation_energy_eV": 0.99, "change_in_a_larger_supercell_eV": -0.01}]}}}}, "HSE06": {"method": {"name": "HSE06 supercell at one k-point, with the atoms relaxed from where r²SCAN left them after a search in PBEsol, and also from where the other hybrid did, and corrected for its size, with r²SCAN's changes of energy in a larger supercell of 190 atoms", "program": "Our DFT code, after the semilocal runs in VASP 6.6.1, with our own scripts for the search, the relaxations and the size correction", "known_error": "As it's run here, against 18 measured levels of s and p elements on a site (13 in Si or Ge), this method was 0.08 eV off on average, or 9% of the gap (36% at worst), and mostly too high, where guessing mid-gap is 32% off. That passed our mark. The tests of the method as it's run here weren't blind: the calculation, and our rules for which values count, were refined after results on those cases had been seen, though nothing was fitted to them."}, "values": {"host_band_gap_eV": 5.13, "stable_charges": [4, 3, -2], "transition_levels": [{"charges": "+4/+3", "above_valence_band_eV": 0.53, "below_conduction_band_eV": 4.6}, {"charges": "+3/-2", "above_valence_band_eV": 2.0, "below_conduction_band_eV": 3.13}], "further_charges_may_be_stable": true}}, "DD-RSH-CAM": {"method": {"name": "DD-RSH-CAM supercell at one k-point, with the atoms relaxed from where r²SCAN left them after a search in PBEsol, and also from where the other hybrid did, and corrected for its size, with r²SCAN's changes of energy in a larger supercell of 190 atoms", "program": "Our DFT code, after the semilocal runs in VASP 6.6.1, with our own scripts for the search, the relaxations and the size correction", "known_error": "As it's run here, against 16 measured levels of s and p elements on a site (13 in Si or Ge), this method was 0.10 eV off on average, or 10% of the gap (42% at worst), and mostly too high, where guessing mid-gap is 31% off. That passed our mark. It gave no value for 2 more. The tests of the method as it's run here weren't blind: the calculation, and our rules for which values count, were refined after results on those cases had been seen, though nothing was fitted to them."}, "values": {"host_band_gap_eV": 6.19, "stable_charges": [4, 3, -2], "transition_levels": [{"charges": "+4/+3", "above_valence_band_eV": 1.27, "below_conduction_band_eV": 4.92}, {"charges": "+3/-2", "above_valence_band_eV": 2.74, "below_conduction_band_eV": 3.46}], "further_charges_may_be_stable": true}}}, "formation_energy_from_the_elements_in_mid_gap": {"about": "The guest comes from its element at 0 K, and any atom that it replaces returns to its own, so no compound limits their chemical potentials. The Fermi level is in the middle of HSE06's gap, and each method has its own lowest charge there. The elements have r²SCAN's structures and magnetic orders in each method, but for weak moments and moves worth under 0.05 eV, and any change that r²SCAN found in a larger supercell is added in each. Unless it's noted otherwise, the r²SCAN and rev-vdW-DF2 values are VASP's, shifted by our DFT code's difference from it on single points in r²SCAN. The HSE06 value comes from the same code and supercells as its levels, with no dispersion forces. The rev-vdW-DF2 value comes from single points in VASP on r²SCAN's structures and spins, at each charge within 0.5 eV of the lowest in r²SCAN. HSE06's and rev-vdW-DF2's formation energies haven't been checked against measurements. HSE06's value rests on elemental Nb, and a hybrid is poorly suited to a metal with partly filled d bands. The shift of VASP's values is 0.52 eV upwards.", "r²SCAN": {"program": "VASP, shifted towards our DFT code", "charge": -2, "energy_eV": 5.06}, "HSE06": {"program": "our DFT code", "charge": -2, "energy_eV": 4.79, "by_charge_with_fermi_level_at_valence_band_top_eV": {"+4": -0.6, "+3": -0.07, "−2": 9.92}}, "rev-vdW-DF2": {"program": "VASP, shifted towards our DFT code", "charge": -2, "energy_eV": 4.68}, "agreement": {"on_the_sign": "they agree", "spread_eV": 0.38, "spread_as_percent_of_the_mean_size": 8}}, "explaining_quantities": {"about": "These are for the first supercell, and the charges that came out stable, except those whose energy is only an estimate. Each functional relaxes from the last one's structure, and stops once it's predicted to gain under 8 meV more (16 in r²SCAN, after its first step), so distances may be a few hundredths of an Å off its own minimum, or still the last one's. One k-point can split bonds that should be equal, by as much as 6% for a soft centre in a narrow gap, and so a splitting of that size doesn't show a real distortion. A guest's move off its site may be false too. Orbitals are Kohn–Sham ones at the supercell's one k-point, which misses the band edges, and count from that functional's own valence-band top with no correction for the cell's charge, so they aren't transition levels. The nearest atoms needn't all be bonded.", "host_band_edges_on_r²SCAN's_structure_with_the_mean_potentials_aligned": {"r²SCAN": {"valence_band_top_eV": 0.0, "conduction_band_bottom_eV": 3.94}, "HSE06": {"valence_band_top_eV": -0.71, "conduction_band_bottom_eV": 4.32}}, "host_static_permittivity_in_r²SCAN_principal_values": [24.3, 39.6, 39.6], "r²SCAN": {"moments_and_shares": "within VASP's atomic spheres", "nearest_atoms_of_the_replaced_atom_Å": {"O": [1.9, 1.9, 1.9, 2.13, 2.13, 2.14]}, "by_charge": {"+4": {"nearest_atoms_Å": {"O": [1.38, 1.39, 1.39, 2.57, 2.91], "Li": [2.7]}, "guest_off_its_site_Å": 1.49, "largest_move_of_a_host_atom_Å": 1.81, "the_cell's_moment_μB": 0, "highest_filled_orbital": {"eV": -0.04, "percent_on_the_guest": 0}, "lowest_empty_orbital": {"eV": 0.44, "percent_on_the_guest": 0}}, "+3": {"nearest_atoms_Å": {"O": [1.38, 1.39, 1.39, 2.52, 2.86], "Li": [2.7]}, "guest_off_its_site_Å": 1.49, "largest_move_of_a_host_atom_Å": 1.84, "the_cell's_moment_μB": 1, "moment_on_the_guest_μB": 0.0, "highest_filled_orbital": {"eV": 0.3, "percent_on_the_guest": 0}, "lowest_empty_orbital": {"eV": 1.93, "percent_on_the_guest": 0}}, "-2": {"nearest_atoms_Å": {"O": [1.4, 1.4, 1.4], "Li": [2.94, 2.94, 2.94]}, "guest_off_its_site_Å": 0.98, "largest_move_of_a_host_atom_Å": 0.4, "the_cell's_moment_μB": 0, "highest_filled_orbital": {"eV": 0.29, "percent_on_the_guest": 0}, "lowest_empty_orbital": {"eV": 3.88, "percent_on_the_guest": 0}}}}, "HSE06": {"moments_and_shares": "Hirshfeld's and Voronoi's, in our DFT code", "nearest_atoms_of_the_replaced_atom_Å": {"O": [1.86, 1.87, 1.87, 2.13, 2.13, 2.14]}, "by_charge": {"+4": {"nearest_atoms_Å": {"O": [1.37, 1.38, 1.38, 2.63, 2.9], "Li": [2.65]}, "guest_off_its_site_Å": 1.56, "largest_move_of_a_host_atom_Å": 1.76, "the_cell's_moment_μB": 0, "highest_filled_orbital": {"eV": 0.0, "percent_on_the_guest": 0}, "lowest_empty_orbital": {"eV": 1.77, "percent_on_the_guest": 0}}, "+3": {"nearest_atoms_Å": {"O": [1.38, 1.38, 1.38, 2.6, 2.9]}, "guest_off_its_site_Å": 1.54, "largest_move_of_a_host_atom_Å": 1.82, "the_cell's_moment_μB": 1, "moment_on_the_guest_μB": 0.0, "highest_filled_orbital": {"eV": 0.32, "percent_on_the_guest": 0}, "lowest_empty_orbital": {"eV": 3.6, "percent_on_the_guest": 0}}, "-2": {"nearest_atoms_Å": {"O": [1.39, 1.39, 1.39], "Li": [2.93, 2.93, 2.94]}, "guest_off_its_site_Å": 1.01, "largest_move_of_a_host_atom_Å": 0.44, "the_cell's_moment_μB": 0, "highest_filled_orbital": {"eV": 0.22, "percent_on_the_guest": 1}, "lowest_empty_orbital": {"eV": 5.18, "percent_on_the_guest": 0}}}}, "DD-RSH-CAM": {"moments_and_shares": "Hirshfeld's and Voronoi's, in our DFT code", "nearest_atoms_of_the_replaced_atom_Å": {"O": [1.85, 1.86, 1.86, 2.13, 2.13, 2.13]}, "by_charge": {"+4": {"nearest_atoms_Å": {"O": [1.37, 1.37, 1.37, 2.62, 2.88], "Li": [2.62]}, "guest_off_its_site_Å": 1.57, "largest_move_of_a_host_atom_Å": 1.67, "the_cell's_moment_μB": 0, "highest_filled_orbital": {"eV": -0.01, "percent_on_the_guest": 0}, "lowest_empty_orbital": {"eV": 3.65, "percent_on_the_guest": 0}}, "+3": {"nearest_atoms_Å": {"O": [1.37, 1.37, 1.37, 2.94], "Li": [2.64]}, "guest_off_its_site_Å": 1.55, "largest_move_of_a_host_atom_Å": 1.88, "the_cell's_moment_μB": 1, "moment_on_the_guest_μB": 0.0, "highest_filled_orbital": {"eV": 0.09, "percent_on_the_guest": 0}, "lowest_empty_orbital": {"eV": 5.23, "percent_on_the_guest": 1}}, "-2": {"nearest_atoms_Å": {"O": [1.38, 1.38, 1.38], "Li": [2.91, 2.91, 2.91]}, "guest_off_its_site_Å": 1.03, "largest_move_of_a_host_atom_Å": 0.59, "the_cell's_moment_μB": 0, "highest_filled_orbital": {"eV": 0.13, "percent_on_the_guest": 0}, "lowest_empty_orbital": {"eV": 6.25, "percent_on_the_guest": 0}}}}}, "structure": {"host": {"relaxed_in": "r²SCAN", "relaxed_by": "our DFT code", "cell": {"a": 5.138, "c": 13.884}, "sites": [["Li", "6a", 0, 0, 0], ["Nb", "6a", 0, 0, 0.2181], ["O", "18b", 0.0448, 0.3435, 0.2812]], "starting_structure": "a measured one from the Crystallography Open Database"}, "defect_in_r²SCAN": {"supercell_vectors_Å": [[-5.138, -8.899, 0.0], [-10.275, 0.0, 0.0], [-5.138, -2.966, -9.256]], "the_16_nearest_atoms_from_the_guest_by_charge_Å": {"+4": [["O", 0.6, -1.24, -0.02], ["O", 0.78, 1.15, 0.04], ["O", -1.39, 0.1, 0.01], ["O", -0.14, -0.17, 2.56], ["Li", -0.03, -0.01, -2.7], ["O", -0.87, -1.28, 2.46], ["O", -0.83, 0.91, 2.66], ["O", 1.9, 0.08, -2.33], ["Li", 2.5, -1.55, 0.66], ["Li", 0.06, 2.95, 0.67], ["O", -1.04, 1.63, -2.33], ["Li", -2.6, -1.39, 0.71], ["O", -0.91, -1.73, -2.34], ["Nb", 2.56, 1.45, -0.85], ["Nb", -0.07, -2.95, -0.85], ["Nb", -2.55, 1.52, -0.83]], "+3": [["O", 0.59, -1.25, -0.03], ["O", 0.79, 1.15, 0.02], ["O", -1.38, 0.11, -0.05], ["O", -0.17, 0.03, 2.52], ["Li", -0.04, -0.01, -2.7], ["O", -0.95, -1.12, 2.45], ["O", -0.86, 1.19, 2.52], ["Li", -2.54, -1.37, 0.77], ["Li", 0.04, 2.91, 0.7], ["Li", 2.5, -1.53, 0.63], ["O", 1.88, 0.09, -2.33], ["O", -1.04, 1.64, -2.34], ["O", -0.93, -1.72, -2.37], ["Nb", -0.07, -2.95, -0.87], ["Nb", 2.56, 1.47, -0.88], ["Nb", -2.55, 1.52, -0.86]], "-2": [["O", -0.84, -1.12, 0.04], ["O", -0.55, 1.29, 0.04], ["O", 1.39, -0.17, 0.04], ["Li", -2.49, 1.45, 0.59], ["Li", -0.01, -2.88, 0.59], ["Li", 2.5, 1.44, 0.59], ["O", 0.89, -1.67, 2.26], ["O", -1.88, 0.06, 2.27], ["O", 0.99, 1.6, 2.27], ["O", 0.92, 1.43, -2.51], ["O", -1.69, 0.08, -2.51], ["O", 0.78, -1.51, -2.51], ["Li", 0.0, 0.0, 3.05], ["Li", -2.34, -1.42, -1.59], ["Li", -0.06, 2.74, -1.59], ["Li", 2.42, -1.35, -1.61]]}}}, "notes": {"on all the methods": ["Charges from +4 to −2 were calculated, in a supercell of 80 atoms whose images lie 10.3 Å apart. There, at one mean-value k-point, away from Γ, VASP relaxed 120 defect structures with PBEsol, and then, with r²SCAN, the best at each charge that the defect held. A relaxation stops, often at its first step in the second functional, once it is predicted to gain under 4 meV more in the first or 8 meV in the second (16 after its first step), and that gain is counted. One that runs out of steps may have up to 50 meV left. The size correction (after Kumagai and Oba) uses a static permittivity of 24 to 40 by axis. Of the structures in PBEsol, 60 began from random distortions, at charges of +4, +3, +2, +1 and −2, and one of these came to no usable end. Where PBEsol left other forms near the best there, the lowest few were relaxed in r²SCAN too. Last, ten in PBEsol began from the best structure of a nearby charge. That stage, with its finds carried to nearby charges, lowered the first supercell's own state by 0.17 eV at +2.", "The search didn't go past a charge of +4, at which two O are bonded to each other. Such a state can often take a further hole, so a higher charge may be stable.", "This B has no valence electron left to give once the defect's charge is −2, so at +4 the further holes are on the host's atoms.", "Only the nearest neighbours are listed, so longer bonds may be left out.", "Every value leaves out spin–orbit coupling, which in r²SCAN narrows the host's gap by 0.04 eV (1%).", "The host was relaxed with its symmetry kept. On a coarser k-mesh that both codes took, VASP's gap with the supercell's PAW files differs from our DFT code's in HSE06 by −0.108 eV (−2.2%), and in DD-RSH-CAM by −0.125 eV (−2.1%). The conduction-band bottom is set by our DFT code's gap, so depths below it from VASP's cells would change by as much against VASP's own.", "DD-RSH-CAM's share of exact exchange comes from the electronic permittivity in r²SCAN, and wasn't made self-consistent. Fitted to the screening in the random-phase approximation on r²SCAN's bands, its inverse range is 1.40 Å⁻¹.", "The search can still miss a lower structure. In 91 settled defects of a random sample, twelve further random starting structures at each charge that they held lowered the least energy at some Fermi level by over 0.1 eV in 11, in r²SCAN's first supercell. The median of those falls was 0.4 eV (17% of the gap), and the largest 1.9 eV. Counting unstable charges too, 27 of 424 states fell by over 0.1 eV. This record's values include no such further random structures.", "At a charge of +2, the stage with random starts replaced the search's earlier state, for a gain of under 0.5 eV. That earlier state didn't go on to any larger supercell or hybrid, where it could be the lower. ", "To scale any error here, 0.1 eV is 2% of this crystal's gap in HSE06. The tests and other runs of ours that the methods' notes cite mostly used earlier builds of the programs."], "on r²SCAN": ["Aligned by the mean electrostatic potential, HSE06's valence-band top lies 0.71 eV below r²SCAN's, and its conduction-band bottom 0.38 eV above r²SCAN's, whose gap is 3.94 eV with the supercell's settings. Unless it is said below, a deep level stays put while those edges move, so its depth changes by that edge's shift.", "With r²SCAN, VASP also relaxed the states that are stable or nearly so in a larger supercell, of 190 atoms whose images lie 13.7 Å apart, and corrected them likewise. That changed their energies by −0.01 eV at +4, −0.02 eV at +3, +0.14 eV at +2, +0.01 eV at +1, −0.02 eV at 0, −0.06 eV at −1 and −0.04 eV at −2. The results include those changes, while the structures and the relaxation that follows a capture are the first cell's. Any other charge takes the change of the nearest one that was repeated. Counting from the valence-band top, the first cell alone gave (+4/+3) at 0.61 eV; (+3/−2) at 1.91 eV.", "The level (+3/−2) takes more than one electron at once (negative U), and there the charge +2 lies 0.47 eV higher, +1 lies 0.21 eV higher, 0 lies 0.80 eV higher and −1 lies 0.38 eV higher with its hole self-trapped (and its self-interaction taken out).", "At a charge of −2, it has 3 O at 1.40 Å, where Nb had 6 O at 1.88 to 2.14 Å (of which 3 O are now 3.03 Å away), and lies 1.0 Å off the site. At a charge of +3, with one unpaired electron and 94% of the atoms' spin on three O, it has 3 O at 1.39 Å, where Nb had 6 O at 1.88 to 2.14 Å (of which 3 O are now 2.52 to 2.91 Å away), and lies 1.5 Å off the site, and one O atom has moved 1.8 Å off its site, and two O have formed a bond of 1.34 Å. At a charge of +4, it has 3 O at 1.39 Å, where Nb had 6 O at 1.88 to 2.14 Å (of which 3 O are now 2.57 to 2.93 Å away), and lies 1.5 Å off the site, and one O atom has moved 1.8 Å off its site, and two O have formed a bond of 1.29 Å.", "At a charge of 0 it or the atoms near it can rearrange, but the best such structure that was found misses being stable by 0.80 eV where it comes nearest: it has 4 O at 1.45 to 1.52 Å, where Nb had 6 O at 1.88 to 2.14 Å (of which 2 O are now 2.37 to 2.88 Å away), and lies 0.8 Å off the site, and one O atom has moved 1.6 Å towards the defect's site, and two O have formed a bond of 1.46 Å.", "At a charge of +3 the defect can capture an electron from the conduction-band bottom, which frees 2.65 eV. Its luminescence isn't settled, since with the atoms held the charge of +2 didn't stay on the defect, so these numbers are only for information. Of that relaxation, 0.21 eV is the correction for the cell's size, mostly for the ions' polarisation beyond it. The motion and its forces are only those within the cell. That makes the band 0.44 eV wide at half its height in the cold, and 0.82 eV at 300 K. The two states' parabolas cross 0.02 eV up, which is the classical barrier to capture without light. Any error in HSE06's gap passes into these energies. This capture is at the level (+3/+2), 2.38 eV above the valence-band top and 2.65 eV below the conduction-band bottom. That isn't among the levels above, since the state at a charge of +2 misses being stable by 0.47 eV where it comes nearest. In that state, with two unpaired electrons and 87% of the atoms' spin on two O, it has 3 O at 1.38 Å, where Nb had 6 O at 1.88 to 2.14 Å (of which 3 O are now 2.51 to 3.11 Å away), and lies 1.5 Å off the site, and one O atom has moved 1.6 Å off its site, and two O have formed a bond of 1.24 Å.", "With the Fermi level at the valence-band top, the formation energy is 5.92 eV at a charge of −1. By these runs that charge is never stable.", "O₂ is taken as no richer than at 1000 K and 1 bar, and all else is at 0 K. With the Fermi level less than 0.70 eV above the valence-band top, or less than 1.31 eV below the conduction-band bottom, its energy is below zero, so it would form until it had pushed the Fermi level back.", "The level (+4/+3) lies inside r²SCAN's own valence band, and would leave the gap if it moved with that edge to HSE06's. By this method, the last hole at a charge of +4 is bound hardly more deeply, if at all, than one that traps itself in the perfect crystal, which gains 0.74 eV with its self-interaction avoided. So it may belong or pass to the host, and that charge may not be stable. In such a compound of Nb, HSE06's gap may be too wide as well as too narrow, and the levels' depths err with it. The edges' error also passes into the formation energies of charged states, and of those with a shallow or localised carrier.", "At a charge of +4 or +3, some of the holes are in a bond between the host's own O atoms. In r²SCAN the lowest such bond that we found in the perfect crystal, calculated likewise, has its own level (+2/0) 0.97 eV above the valence-band top. To move two of the defect's holes into one far away would cost 1.05 eV at +4 and 2.09 eV at +3. The perfect crystal wasn't tried with several such bonds, which may attract each other, so a level at which a second one forms may still be the host's.", "The chemical potentials rest on energies at 0 K in r²SCAN, by our DFT code, of the elements, the host and any competing phases, each relaxed within its symmetry and searched for lower magnetic states in small cells. Those phases were picked from lists of known and predicted crystals by earlier calculations and learned potentials' estimates, so one may have been missed. Unmeasured cells that seem to be only the host with a little of the guest weren't counted.", "The formation energy depends only on the difference between the two chemical potentials, and other pairs may give the same.", "Between the charges +4 and +3 this B's Bader charge changes by only 0.01 e, so the carriers that make that difference probably lie mostly on the host's atoms.", "Between the charges +3 and −2 this B's Bader charge changes by only 0.01 e, so the carriers that make that difference probably lie mostly on the host's atoms."], "on HSE06": ["Our DFT code then relaxed the perfect cell and eleven of the defect's structures in HSE06, on the same lattice. The perfect cell's atoms moved by up to 0.06 Å, which gained 0.96 eV, and the defect's structures were given the same moves beforehand. The valence-band top and the gap of 5.13 eV are HSE06's by our DFT code for the crystal's own cell, whose atoms were relaxed likewise, but on a k-mesh and with its symmetry kept. That widened the gap by 0.10 eV.", "At each structure's end our DFT code searched for a lower electronic state, with the net spin free. The atoms were held in that search, so it can miss a state that is lower only once they have moved. At a charge of +4 the state that counts is that search's, with opposed moments and no net spin, and lies 0.04 eV below the state with no net spin from which the search began, which is part of its gain on relaxing.", "At a charge of +4 the defect was also relaxed from the structure and spin that it has in DD-RSH-CAM, which gave no clearly lower state that it holds tightly. At a charge of −2 the defect was also relaxed from the structure and spin that it has in DD-RSH-CAM, which gave no clearly lower state that it holds tightly.", "With r²SCAN, VASP also relaxed the states that are stable or nearly so in a larger supercell, of 190 atoms whose images lie 13.7 Å apart, and corrected them likewise. That changed their energies by −0.01 eV at +4, −0.02 eV at +3, +0.14 eV at +2, +0.01 eV at +1, −0.02 eV at 0, −0.06 eV at −1 and −0.04 eV at −2. HSE06 wasn't run in that cell, and its energies at those charges are given the same changes. Any other charge takes the change of the nearest one that was repeated.", "As the Fermi level rises through the gap, the defect's charge goes from +4 to +3, then −2. (+4/+3) lies 0.53 eV above the valence-band top and 4.60 eV below the conduction-band bottom. (+3/−2) lies 2.00 eV above the valence-band top and 3.13 eV below the conduction-band bottom. It takes more than one electron at once (negative U), and there the charge +2 lies 0.38 eV higher, +1 lies 0.32 eV higher, 0 lies 0.94 eV higher and −1 lies 0.84 eV higher.", "Counting from the valence-band top, the study from r²SCAN's energies, in HSE06's gap of 5.03 eV on r²SCAN's structure, has (+4/+3) at 0.60 eV; (+3/−2) at 1.91 eV.", "At a charge of −2, it has 3 O at 1.39 Å, where Nb had 6 O at 1.84 to 2.14 Å (of which 3 O are now 3.09 Å away), and lies 1.0 Å off the site. At a charge of +3, with one unpaired electron and 94% of the atoms' spin on three O, it has 3 O at 1.38 Å, where Nb had 6 O at 1.84 to 2.14 Å (of which 3 O are now 2.60 to 2.94 Å away), and lies 1.5 Å off the site, and one O atom has moved 1.8 Å off its site, and two O have formed a bond of 1.31 Å. At a charge of +4, it has 3 O at 1.38 Å, where Nb had 6 O at 1.84 to 2.14 Å (of which 3 O are now 2.63 to 2.93 Å away), and lies 1.6 Å off the site, and one O atom has moved 1.8 Å off its site, and two O have formed a bond of 1.24 Å.", "The defect's own relaxation in HSE06 gained 0.18 eV at +4, 0.09 eV at +3, 0.23 eV at +2, 0.10 eV at +1, 0.10 eV at 0, 0.12 eV at −1 and 0.12 eV at −2.", "The following capture's numbers are only for information, and aren't settled, since one of its two states isn't counted as stable. At a charge of +3 the defect can capture an electron from the conduction-band bottom, which frees 2.75 eV. Its luminescence isn't settled, since with the atoms held the charge of +2 didn't stay on the defect, so these numbers are only for information. Of that relaxation, 0.16 eV is the correction for the cell's size, mostly for the ions' polarisation beyond it. The motion and its forces are only those within the cell. That makes the band 0.51 eV wide at half its height in the cold, and 0.89 eV at 300 K. The two states' parabolas cross 0.00 eV up, which is the classical barrier to capture without light. Any error in HSE06's gap passes into these energies. This capture is at the level (+3/+2), 2.38 eV above the valence-band top and 2.75 eV below the conduction-band bottom. That isn't among the levels above, since the state at a charge of +2 misses being stable by 0.38 eV where it comes nearest. In that state, with two unpaired electrons and 92% of the atoms' spin on two O, it has 3 O at 1.38 Å, where Nb had 6 O at 1.84 to 2.14 Å (of which 3 O are now 2.57 to 3.20 Å away), and lies 1.6 Å off the site, and one O atom has moved 1.5 Å off its site, and two O have formed a bond of 1.19 Å.", "In the study in r²SCAN, the last hole at a charge of +4 is bound hardly more deeply, if at all, than one that traps itself in the perfect crystal, which gains 0.74 eV with its self-interaction avoided. So it may belong or pass to the host, and that charge may not be stable. In such a compound of Nb, HSE06's gap may be too wide as well as too narrow, and the levels' depths err with it.", "The search can miss holes that are trapped on separate anions, and the hybrid was given a further start for them only where its notes say so, on one choice of atoms. So a state with several holes may lie lower than any here, by some tenths of an eV or more, which would move or add levels on the valence band's side.", "At a charge of +4 or +3, some of the holes are in a bond between the host's own O atoms. In HSE06 the lowest such bond that we found in the perfect crystal, calculated likewise, has its own level (+2/0) 1.07 eV above the valence-band top. To move two of the defect's holes into one far away would cost 0.77 eV at +4 and 2.18 eV at +3. The perfect crystal wasn't tried with several such bonds, which may attract each other, so a level at which a second one forms may still be the host's."], "on DD-RSH-CAM": ["Our DFT code then relaxed the perfect cell and eleven of the defect's structures in DD-RSH-CAM, on the same lattice. The perfect cell's atoms moved by up to 0.08 Å, which gained 1.75 eV, and the defect's structures were given the same moves beforehand. The valence-band top and the gap of 6.19 eV are DD-RSH-CAM's by our DFT code for the crystal's own cell, whose atoms were relaxed likewise, but on a k-mesh and with its symmetry kept. That widened the gap by 0.16 eV. DD-RSH-CAM's share of exact exchange falls from 100% at short range to 20% at long range, which is the inverse of the crystal's electronic permittivity, and is half way between at 0.3 Å. Where a band edge is made of d levels whose shell isn't full, DD-RSH-CAM's gap can be far too wide: by 1 to 3 eV in the monoxides from MnO to NiO (Liu et al., 2020, J. Phys.: Condens. Matter 32, 015502). In our tests it is 0.7 eV too wide in TiO₂, whose shell is empty, and in LiCoO₂, whose cobalt has no moment, it is 6.5 eV where HSE06 gives 4.2.", "At each structure's end our DFT code searched for a lower electronic state, with the net spin free. The atoms were held in that search, so it can miss a state that is lower only once they have moved. At a charge of +4 the state that counts is that search's, with opposed moments and no net spin, and lies 0.42 eV below the state with no net spin from which the search began, which is part of its gain on relaxing.", "At a charge of +4 the defect was also relaxed from the structure and spin that it has in HSE06, which gave no clearly lower state that it holds tightly. At a charge of −2 the defect was also relaxed from the structure and spin that it has in HSE06, which gave no clearly lower state that it holds tightly.", "With r²SCAN, VASP also relaxed the states that are stable or nearly so in a larger supercell, of 190 atoms whose images lie 13.7 Å apart, and corrected them likewise. That changed their energies by −0.01 eV at +4, −0.02 eV at +3, +0.14 eV at +2, +0.01 eV at +1, −0.02 eV at 0, −0.06 eV at −1 and −0.04 eV at −2. DD-RSH-CAM wasn't run in that cell, and its energies at those charges are given the same changes. Any other charge takes the change of the nearest one that was repeated.", "As the Fermi level rises through the gap, the defect's charge goes from +4 to +3, then −2. (+4/+3) lies 1.27 eV above the valence-band top and 4.92 eV below the conduction-band bottom. (+3/−2) lies 2.74 eV above the valence-band top and 3.46 eV below the conduction-band bottom. It takes more than one electron at once (negative U), and there the charge +2 lies 0.16 eV higher, +1 lies 0.40 eV higher, 0 lies 1.10 eV higher and −1 lies 0.73 eV higher.", "Counting from the valence-band top, the study from r²SCAN's energies, in HSE06's gap of 5.0 eV, has (+4/+3) at 0.60 eV; (+3/−2) at 1.91 eV. That puts (+4/+3) 4.43 eV and (+3/−2) 3.12 eV below HSE06's conduction-band bottom.", "At a charge of −2, it has 3 O at 1.38 Å, where Nb had 6 O at 1.83 to 2.13 Å (of which 3 O are now 3.11 Å away), and lies 1.0 Å off the site. At a charge of +4, it has 3 O at 1.37 Å, where Nb had 6 O at 1.83 to 2.13 Å (of which 3 O are now 2.62 to 2.90 Å away), and lies 1.6 Å off the site, and one O atom has moved 1.7 Å off its site, and two O have formed a bond of 1.26 Å.", "The defect's own relaxation in DD-RSH-CAM gained 0.74 eV at +4, 0.23 eV at +3, 0.43 eV at +2, 0.22 eV at +1, 0.26 eV at 0, 0.66 eV at −1 and 0.34 eV at −2.", "The following capture's numbers are only for information, and aren't settled, since one of its two states isn't counted as stable. At a charge of +3 the defect can capture an electron from the conduction-band bottom, which frees 3.30 eV. Its luminescence isn't settled, since with the atoms held the charge of +2 didn't stay on the defect, so these numbers are only for information. Of that relaxation, 0.15 eV is the correction for the cell's size, mostly for the ions' polarisation beyond it. The motion and its forces are only those within the cell. That makes the band 0.57 eV wide at half its height in the cold, and 0.94 eV at 300 K. The two states' parabolas cross 0.01 eV up, which is the classical barrier to capture without light. Any error in DD-RSH-CAM's gap passes into these energies. This capture is at the level (+3/+2), 2.90 eV above the valence-band top and 3.30 eV below the conduction-band bottom. That isn't among the levels above, since the state at a charge of +2 misses being stable by 0.16 eV where it comes nearest. In that state, with two unpaired electrons and 95% of the atoms' spin on two O, it has 3 O at 1.37 Å, where Nb had 6 O at 1.83 to 2.13 Å (of which 3 O are now 2.59 to 3.24 Å away), and lies 1.6 Å off the site, and one O atom has moved 1.4 Å off its site, and two O have formed a bond of 1.17 Å.", "In the study in r²SCAN, the last hole at a charge of +4 is bound hardly more deeply, if at all, than one that traps itself in the perfect crystal, which gains 0.74 eV with its self-interaction avoided. So it may belong or pass to the host, and that charge may not be stable.", "The search can miss holes that are trapped on separate anions, and the hybrid was given a further start for them only where its notes say so, on one choice of atoms. So a state with several holes may lie lower than any here, by some tenths of an eV or more, which would move or add levels on the valence band's side.", "At a charge of +4 or +3, some of the holes are in a bond between the host's own O atoms. In DD-RSH-CAM the lowest such bond that we found in the perfect crystal, calculated likewise, has its own level (+2/0) 1.80 eV above the valence-band top. To move two of the defect's holes into one far away would cost 0.57 eV at +4 and 2.28 eV at +3. The perfect crystal wasn't tried with several such bonds, which may attract each other, so a level at which a second one forms may still be the host's."]}, "run_times": ["HSE06 single point, with a search for lower states, in our DFT code, 2 runs (80 atoms): 359 to 872 s each on 8 vCPUs (AMD EPYC, Intel Xeon).", "HSE06 relaxation, with a search for lower states, in our DFT code, 13 runs (80 atoms): 281 to 2,357 s each on 8 vCPUs (AMD EPYC, Intel Xeon).", "HSE06 band edges of the host in our DFT code (10 atoms): 14 s on 16 vCPUs (AMD EPYC).", "HSE06 relaxation of the host's own cell in our DFT code (10 atoms): 31 s on 8 vCPUs (AMD EPYC).", "HSE06 band edges of the host in our DFT code (10 atoms): 104 s on 8 vCPUs (Intel Xeon).", "DD-RSH-CAM single point, with a search for lower states, in our DFT code, 2 runs (80 atoms): 384 to 1,283 s each on 8 vCPUs (AMD EPYC, Intel Xeon).", "DD-RSH-CAM relaxation, with a search for lower states, in our DFT code, 14 runs (80 atoms): 386 to 7,896 s each on 8 vCPUs (AMD EPYC, Intel Xeon).", "DD-RSH-CAM band edges of the host in our DFT code (10 atoms): 30 s on 16 vCPUs (AMD EPYC).", "DD-RSH-CAM relaxation of the host's own cell in our DFT code (10 atoms): 57 s on 8 vCPUs (AMD EPYC).", "DD-RSH-CAM band edges of the host in our DFT code (10 atoms): 84 s on 8 vCPUs (Intel Xeon).", "HSE06 single point of a reference in our DFT code, 2 runs (1 to 12 atoms): 20 s each on 8 vCPUs (AMD EPYC).", "r²SCAN single point, with a search for lower states, in our DFT code, 4 runs (80 atoms): 29 to 439 s each on 8 vCPUs (AMD EPYC, Intel Xeon).", "r²SCAN single point of a reference in our DFT code, 2 runs (1 to 12 atoms): 4 to 5 s each on 8 vCPUs (AMD EPYC).", "G₀W₀ of the host in our DFT code (10 atoms): 11 s on 16 vCPUs (AMD EPYC).", "G₀W₀ of a doped supercell in our DFT code (80 atoms): 74 s on 16 vCPUs (AMD EPYC)."]}